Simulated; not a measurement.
{"formula": "Mn5Nb(PO4)6", "space_group": "P1", "property": "magnetic ground state among collinear orders", "method": {"name": "r²SCAN+U (U = 1.7 eV on Mn)", "program": "dft", "known_error": "On oxides and halides with a U in our tests, it told rightly whether a magnet has a net moment or is an antiferromagnet in 158 of 184, missed measured ordered moments by 0.3 μB on average, and gave an order to 10 of 11 that really have none. Its competing phases and elements may have used any of our builds. Put on one zero, their energies agreed within 0.13 meV per atom in nine of ten, but about one magnetic run in fifty ended in another state."}, "notes": ["The moments are spins alone, and a site's is that within a sphere whose radius is about 0.4 of its atom's shortest bond.", "A label such as Mn4 counts that element's sites, in the structure's order.", "In our tests on oxides of divalent Mn or Ni, the gap in r²SCAN with a U was mostly too narrow, by up to 1.8 eV.", "With a U, an order of the d orbitals can distort a crystal far more than it really does."], "caution": "Some of these results are doubtful; see the notes after them.", "structure": {"cell": {"a": 8.453, "b": 8.545, "c": 8.58, "alpha": 117.52, "beta": 91.6, "gamma": 119.46}, "sites": [["Mn", "1a", 0, 0, 0], ["Mn", "1a", 0.1382, 0.7036, 0.8491], ["Mn", "1a", 0.2779, 0.4133, 0.7066], ["Mn", "1a", 0.618, 0.6723, 0.3229], ["Mn", "1a", 0.7918, 0.423, 0.2099], ["Nb", "1a", 0.4974, 0.999, 0.4964], ["P", "1a", 0.0795, 0.9101, 0.3043], ["P", "1a", 0.184, 0.4985, 0.3977], ["P", "1a", 0.3864, 0.2041, 0.8959], ["P", "1a", 0.6046, 0.9294, 0.1043], ["P", "1a", 0.6764, 0.5081, 0.6062], ["P", "1a", 0.8978, 0.214, 0.8158], ["O", "1a", 0.0309, 0.5351, 0.3647], ["O", "1a", 0.0643, 0.3872, 0.7954], ["O", "1a", 0.081, 0.8908, 0.116], ["O", "1a", 0.1102, 0.1118, 0.4584], ["O", "1a", 0.1618, 0.3022, 0.2422], ["O", "1a", 0.198, 0.523, 0.5889], ["O", "1a", 0.2213, 0.0207, 0.9039], ["O", "1a", 0.2478, 0.8929, 0.3534], ["O", "1a", 0.3313, 0.3316, 0.8621], ["O", "1a", 0.3851, 0.6942, 0.4291], ["O", "1a", 0.4099, 0.7685, 0.9511], ["O", "1a", 0.4475, 0.0919, 0.7328], ["O", "1a", 0.5215, 0.5269, 0.6784], ["O", "1a", 0.5508, 0.3667, 0.0837], ["O", "1a", 0.5769, 0.8868, 0.2676], ["O", "1a", 0.6142, 0.271, 0.5305], ["O", "1a", 0.6613, 0.1566, 0.1849], ["O", "1a", 0.6848, 0.5404, 0.4461], ["O", "1a", 0.7346, 0.052, 0.6209], ["O", "1a", 0.7605, 0.8973, 0.0497], ["O", "1a", 0.8353, 0.3287, 0.9621], ["O", "1a", 0.8709, 0.653, 0.7565], ["O", "1a", 0.8873, 0.7158, 0.2746], ["O", "1a", 0.9447, 0.0765, 0.8436]], "relaxed_in": "r²SCAN+U (U = 1.7 eV on Mn)", "starting_structure": "a calculated one from the Materials Project"}, "values": {"magnetic_order": "ferrimagnetic", "kind_of_order_is_decided_in_this_method": false, "net_moment_μB_per_formula_unit": 6.0, "magnetisation_T": 0.15, "site_moments_μB": {"Mn4": 4.22, "Mn5": -3.3, "Mn1": 3.32, "Mn2": 4.26, "Mn3": -3.31, "O4": -0.03, "O21": -0.04, "O22": 0.04, "O5": 0.04}, "list_of_orders": [{"order": "the ground state's order (spins opposed in all of the Mn4–Mn5 pairs at 2.98 Å, all of the Mn2–Mn3 pairs at 3.03 Å, none of the Mn1–Mn2 pairs at 3.07 Å and all of the Mn2–Mn5 pairs at 4.94 Å)", "energy_meV_per_magnetic_atom": -2.1}, {"order": "spins opposed in all of the Mn4–Mn5 pairs at 2.98 Å, none of the Mn2–Mn3 pairs at 3.03 Å, all of the Mn1–Mn2 pairs at 3.07 Å and none of the Mn2–Mn5 pairs at 4.94 Å", "energy_meV_per_magnetic_atom": -1.8}, {"order": "spins opposed in none of the Mn4–Mn5 pairs at 2.98 Å, all of the Mn2–Mn3 pairs at 3.03 Å, none of the Mn1–Mn2 pairs at 3.07 Å and all of the Mn2–Mn5 pairs at 4.94 Å", "energy_meV_per_magnetic_atom": -1.3}, {"order": "parallel spins", "energy_meV_per_magnetic_atom": 0}]}, "ground_state": {"method": "r²SCAN+U", "program": "dft", "energy_above_hull_meV_per_atom": 39}, "notes_on_the_results": {"notes": ["By their coarse meshes of k-points, the list's energies can be several meV off.", "The crystal's relaxation began in space group R3 with 36 atoms in the primitive cell, and didn't keep that symmetry.", "The magnetic order is undecided, since the lowest states are too close to rank with confidence. One of them has a net moment of 4.0 μB per formula unit, and the values are for another. Spins are opposed in all of the Mn4–Mn5 pairs at 2.98 Å and in all of the Mn2–Mn3 pairs at 3.03 Å.", "This is the lowest state found from 43 collinear starts. The list's distances and energies, per Mn, are from rougher runs with fewer k-points, on the structure relaxed from parallel spins. With the full k-points, and relaxed only where that promised a gain, this state lies 2.1 meV per Mn below parallel spins. Relaxing this order promised next to no gain, so its structure is the one to which the parallel start relaxed. The list leaves out further states, from −1.1 up.", "The electrons with a U may settle in several states, and this is the lowest that a search found in this cell. The orbitals with a U have less symmetry than the starting structure, and the atoms were free to follow. A run that starts from free atoms' orbitals, with high parallel spins, ends instead in a metal. That lies 4 meV per atom above the lowest state that a search of the orbitals finds, with both on a starting guess that a learned potential had relaxed and DFT hadn't."]}}